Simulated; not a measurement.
{"material": "P4₂/mnm IrO₂(100) on Pm-3m YMg(110)", "family": "joints between two conductors", "design": {"substrate": "YMg", "film": "IrO2", "fit": 1}, "method": "Our DFT code. r²SCAN+rVV10 with PAW at 480 eV and a dipole correction, on two stoichiometric slabs that meet at one interface, in vacuum. Each slab is about 12 Å thick. The learned potential PET-MAD, with D3, thins the strained film, relaxes each slab's far face, and searches the placings of a few stored endings. It moves a magnetic metal, and some other magnets, only as a whole, and those thin as a usual metal does. For up to three pairs of endings, DFT then relaxes up to 6 Å on each side of the interface, with the rest of the film rigid, and the same atoms of each slab alone. The values are those of the pair with the highest work of separation less the cost of its two cuts, which is the potential's less what the bare slabs gain in DFT. The crystals were relaxed once beforehand in VASP's r²SCAN+rVV10, and PET-MAD ranked their faces.", "check_against_measurements": {"summary": "The works were compared with published values for 30 pairs. The 6 pairs of solid elements, whose values rest on estimated surface energies, were 0.27 J/m² off (root mean square), but the 24 of a metal on a carbide, nitride or boride, mostly measured as liquid drops and then raised by 28% (the median by which the solid metals' calculated surface energies exceed their liquids' measured surface tensions), were 1.3 J/m² too high on average, and their differences hardly beat predicting none (1.15 against 1.26 J/m²). The work functions of 41 faces, nearly all of elements, were 0.31 eV off, and 0.11 eV too low on average. Works between other compounds, and the distance, are unchecked. About a fifth of the library was added after this comparison: most of its magnets, ordered alloys and semimetals, every crystal of over 24 atoms, and those with Pr, Nd or a noble gas.", "properties": {"work of separation": {"bar": "missed, with an error in a change of 1.18 J/m², against a bar of 0.45 and 1.44 for predicting no change", "least_change_taken_as_resolved": "1.45 J/m²"}, "contact potential": {"bar": "missed, with an error in a change of 0.41 eV, against a bar of 0.30 and 0.82 for predicting no change", "least_change_taken_as_resolved": "0.45 eV"}}}, "no_result": "In the learned potential PET-MAD the two crystals' atoms mix at once, so the search found no abrupt interface."}